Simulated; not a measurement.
{"formula": "Rb2ZrCl6", "space_group": "Fm-3m", "property": "phonon spectrum", "method": {"name": "harmonic phonons by finite displacements in r²SCAN+rVV10", "program": "The DFT code for the forces and phonopy 4.13 for the interpolation, with our own scripts for the force constants and sums", "known_error": "In our tests of r²SCAN on insulators without moments, the highest optical frequency at Γ, without any longitudinal shift, was typically 1.3% from the measured one (91 crystals) and the entropy at 298 K 1.2% (62), with nine in ten within about 6 and 4%, but one soft polar mode was 30% too low."}, "notes": ["The force constants are from frozen waves at 6 distinct wavevectors, on a superlattice that is at least 20 Å across.", "The LO–TO splitting is from Born charges and ε∞ found by perturbation theory with r²SCAN.", "The optical frequencies at Γ are without the shift of the longitudinal modes.", "The sums over the modes are given whether or not the crystal survives to each temperature, and leave out anharmonicity and thermal expansion.", "An instability between the calculated wavevectors could be missed, as could a weak one to a uniform strain.", "The Debye temperature is that of a Debye spectrum with the same mean frequency, and can lie far from the usual one, which rests on the sound waves.", "The dispersion's lines are in the reciprocal axes of the conventional cell, and run from Γ up to the wave that doubles the primitive cell. A point with * is interpolated, which is least sure for the lowest branches, and can make a real mode imaginary. At ζ = 0 the longitudinal modes have their shift for that direction.", "The remaining notes are on the crystal's structure and ground state.", "The gap of a halide in r²SCAN+rVV10 is typically 25 to 35% too narrow, by our tests."], "values": {"has_imaginary_modes": false, "highest_frequency_cm-1": 359, "optical_frequencies_at_gamma_cm-1": [27, 27, 27, 58, 58, 58, 67, 67, 67, 97, 97, 97, 153, 153, 153, 165, 165, 165, 264, 264, 315, 315, 315, 335], "highest_longitudinal_frequency_at_gamma_cm-1": 355, "frequencies_at_zone_boundary_cm-1": {"X": [29, 45, 45, 50, 50, 54, 66, 66, 73, 76, 83, 83, 101, 102, 102, 151, 151, 152, 152, 156, 168, 265, 293, 317, 317, 324, 327], "L": [30, 30, 49, 49, 55, 58, 65, 65, 67, 67, 70, 76, 84, 108, 108, 147, 147, 158, 158, 162, 167, 275, 275, 302, 302, 329, 359]}, "dispersion_cm-1": {"(ζ, 0, 0)": {"ζ = 0": [0, 0, 0, 27, 27, 27, 59, 59, 59, 67, 67, 81, 97, 97, 97, 153, 153, 165, 165, 165, 168, 264, 264, 315, 315, 335, 355], "ζ = 1/2": [28, 30, 30, 46, 52, 52, 56, 60, 60, 69, 69, 82, 99, 100, 100, 152, 152, 159, 159, 162, 166, 264, 276, 316, 316, 330, 343], "ζ = 1": [29, 45, 45, 50, 50, 54, 66, 66, 73, 76, 83, 83, 101, 102, 102, 151, 151, 152, 152, 156, 168, 265, 293, 317, 317, 324, 327]}, "(ζ, ζ, 0)": {"ζ = 0": [0, 0, 0, 27, 27, 27, 59, 59, 59, 67, 67, 81, 97, 97, 97, 153, 153, 165, 165, 165, 168, 264, 264, 315, 315, 335, 355], "ζ = 1/2": [30, 41, 48, 51, 55, 57, 59, 61, 64, 69, 70, 78, 93, 102, 108, 147, 151, 157, 159, 162, 165, 272, 275, 302, 318, 329, 348], "ζ = 1": [29, 45, 45, 50, 50, 54, 66, 66, 73, 76, 83, 83, 101, 102, 102, 151, 151, 152, 152, 156, 168, 265, 293, 317, 317, 324, 327]}, "(ζ, ζ, ζ)": {"ζ = 0": [0, 0, 0, 27, 27, 27, 59, 59, 59, 67, 67, 81, 97, 97, 97, 153, 153, 165, 165, 165, 168, 264, 264, 315, 315, 335, 355], "ζ = 1/4*": [22, 22, 43, 43, 43, 43, 57, 58, 58, 69, 69, 81, 92, 102, 102, 149, 149, 162, 162, 164, 168, 268, 268, 310, 310, 332, 357], "ζ = 1/2": [30, 30, 49, 49, 55, 58, 65, 65, 67, 67, 70, 76, 84, 108, 108, 147, 147, 158, 158, 162, 167, 275, 275, 302, 302, 329, 359]}}, "density_of_states": {"bin_width_cm-1": 20, "percent_of_modes": [0, 7, 18, 18, 5, 7, 0, 14, 8, 0, 0, 0, 0, 7, 1, 7, 5, 3]}, "mean_frequency_cm-1": 139, "mean_frequency_by_element_cm-1": {"Rb": 59, "Zr": 180, "Cl": 160}, "debye_temperature_of_the_mean_frequency_K": 268, "widest_gap_cm-1": 96, "branch_groups": [{"branches": 15, "range_cm-1": [0, 108], "kinetic_energy_percent": {"Cl": 53, "Rb": 40}}, {"branches": 6, "range_cm-1": [146, 168], "kinetic_energy_percent": {"Cl": 87, "Zr": 12}}, {"branches": 2, "range_cm-1": [264, 293], "kinetic_energy_percent": {"Cl": 99}}, {"branches": 4, "range_cm-1": [302, 359], "kinetic_energy_percent": {"Cl": 72, "Zr": 28}}], "zero_point_energy_meV_per_atom": 25.9, "vibrational_free_energy_meV_per_atom": {"50 K": 24, "100 K": 17, "200 K": -10, "298 K": -48, "600 K": -208, "1000 K": -480}, "vibrational_entropy_J_per_K_mol_atoms": {"50 K": 8.3, "100 K": 18.6, "200 K": 32.6, "298 K": 41.8, "600 K": 58.8, "1000 K": 71.4}, "isochoric_heat_capacity_J_per_K_mol_atoms": {"50 K": 11.6, "100 K": 17.8, "200 K": 22.3, "298 K": 23.6, "600 K": 24.6, "1000 K": 24.8}, "isochoric_specific_heat_at_298_K_J_per_g_K": 0.448, "mean_on_site_force_constant_N_per_m": {"Rb": 19, "Zr": 249, "Cl": 73}, "rms_displacement_along_one_axis_at_298_K_Å": {"Rb": 0.181, "Zr": 0.132, "Cl": 0.179}, "rms_displacement_along_one_axis_at_0_K_Å": {"Rb": 0.061, "Zr": 0.044, "Cl": 0.068}}, "structure": {"cell": {"a": 10.053}, "sites": [["Rb", "8c", 0.25, 0.25, 0.25], ["Zr", "4a", 0, 0, 0], ["Cl", "24e", 0.2454, 0, 0]], "relaxed_in": "r²SCAN+rVV10", "starting_structure": "a measured one from the Crystallography Open Database"}, "ground_state": {"method": "r²SCAN+rVV10", "program": "dft", "energy_above_hull_meV_per_atom": 0, "magnetic_order": "none"}, "notes_on_the_results": {"notes": ["The zone's boundary is listed only where a wave doubles the cell. The softest mode there has 100% of its kinetic energy on Cl, and moves the atoms mostly across the wavevector. Cl moves furthest."]}, "run_times": {"this_property": ["r²SCAN+rVV10 single point, 5 runs (9 atoms, 4×4×4 k-mesh): 8 to 19 s each on 4 vCPUs (AMD EPYC), summing to 74 s.", "r²SCAN+rVV10 single point, 18 runs: from 11 s (18 atoms, 32 k-points) to 23 s (36 atoms, 16 k-points) on 16 vCPUs (AMD EPYC), summing to 4.9 min.", "r²SCAN DFPT permittivity and Born charges with their ground state (9 atoms, 4×4×4 k-mesh, further k-points of its own for the field's response): 18 s on 4 vCPUs (AMD EPYC).", "phonopy, phonon spectrum and thermal properties from given force constants (9 atoms): 2 s on 4 vCPUs (AMD EPYC).", "phonopy, phonon density of states from given force constants (9 atoms): 2 s on 4 vCPUs (AMD EPYC).", "phonopy, phonon dispersion from given force constants (9 atoms): 2 s on 4 vCPUs (AMD EPYC).", "Together these used 85 vCPU-minutes."]}}